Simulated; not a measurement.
{"formula": "SmBO3", "space_group": "P-1", "property": "point defect", "of": {"defect": "interstitial O"}, "method": {"name": "DD-RSH-CAM supercell at one k-point, with the atoms held where r²SCAN left them after a search in PBEsol, and corrected for its size", "program": "VASP 6.6.1, with our DFT code for the band gap and the permittivities, and pydefect 0.10.1 for the correction"}, "notes": ["Charges from 0 to −2 were calculated, in a supercell of 100 atoms whose images lie 10.3 Å apart. There, at one mean-value k-point, away from Γ, VASP relaxed nine defect structures with PBEsol, and then, with r²SCAN, the best at each charge that the defect held. A relaxation stops, often at its first step in the second functional, once it is predicted to gain under 4 meV more in the first or 8 meV in the second, and that gain is counted. One that runs out of steps may have up to 50 meV left. The size correction (after Kumagai and Oba) uses a static permittivity of 9.7 to 14.3 by axis.", "Each charge's spin was chosen at a k-point that splits degenerate levels, and in PBEsol unless another came close there, so a higher one may be the true one. Only its likeliest places were calculated, so a lower one may have been missed. Only the nearest neighbours are listed, so longer bonds may be left out.", "The remaining notes are on the crystal's structure and ground state.", "A measured crystal that otherwise matches it is reported with a distortion to a lower symmetry, which the calculated one lacks.", "A real form can lie above another if it is made at high pressure or temperature. DFT can also misrank two forms, as r²SCAN puts rutile above anatase, and hcp Co above bcc.", "Sm is calculated as trivalent, with its 4f electrons held in the core, so their moment and levels are left out. Its PAW file is pslibrary's, regenerated with an added f projector that was set by agreement with VASP.", "Sm's empty 4f level may really lie below the conduction band, and narrow the gap.", "The gap in r²SCAN is usually too narrow, unless a real 4f level lies inside it."], "caution": "Some of these results are doubtful; see the notes after them.", "values": {"host_band_gap_eV": 8.81, "stable_charges": [0, -1, -2], "further_charges_may_be_stable": true, "transition_levels": [{"charges": "0/-1", "above_valence_band_eV": 3.64, "below_conduction_band_eV": 5.17}, {"charges": "-1/-2", "above_valence_band_eV": 3.66, "below_conduction_band_eV": 5.15}]}, "structure": {"cell": {"a": 6.234, "b": 6.487, "c": 6.492, "alpha": 93.09, "beta": 107.91, "gamma": 107.44}, "sites": [["Sm", "2i", 0.0589, 0.3455, 0.271], ["Sm", "2i", 0.4377, 0.2178, 0.8133], ["B", "2i", 0.0228, 0.7861, 0.2405], ["B", "2i", 0.4905, 0.2712, 0.2763], ["O", "2i", 0.0304, 0.0261, 0.7706], ["O", "2i", 0.0891, 0.3636, 0.6464], ["O", "2i", 0.1499, 0.717, 0.1281], ["O", "2i", 0.3752, 0.3845, 0.1279], ["O", "2i", 0.3781, 0.8343, 0.7971], ["O", "2i", 0.4541, 0.2661, 0.4708]], "relaxed_in": "r²SCAN", "starting_structure": "a measured one from the Crystallography Open Database"}, "ground_state": {"method": "r²SCAN", "program": "our DFT code", "energy_above_hull_meV_per_atom": 10, "magnetic_order_without_4f_moments": "none"}, "notes_on_the_results": {"notes": ["VASP then ran DD-RSH-CAM on three of the defect's structures and on the perfect cell, with the atoms held. Those are the states that were stable in r²SCAN or might become so, and the hybrid hasn't tested any other charge. The valence-band top is the perfect cell's highest level, moved by r²SCAN's step from its k-point to the true top, and the gap of 8.8 eV is DD-RSH-CAM's by our DFT code. The 4f electrons of Sm are held in the core, so any band edge, level or trapping that they would bring is left out. DD-RSH-CAM's share of exact exchange falls from 100% at short range to 29% at long range, which is the inverse of the crystal's electronic permittivity, and is half way between at 0.3 Å.", "As the Fermi level rises through the gap, the defect's charge goes from 0 to −1, then −2. (0/−1) lies 3.64 eV above the valence-band top and 5.17 eV below the conduction-band bottom. (−1/−2) lies 3.66 eV above the valence-band top and 5.15 eV below the conduction-band bottom. No positive state was found to be stable in the gap.", "Counting from the valence-band top, the study from r²SCAN's energies, in HSE06's gap of 7.0 eV, has (0/−1) at 2.00 eV; (−1/−2) at 2.39 eV. That puts (0/−1) 4.97 eV and (−1/−2) 4.58 eV below HSE06's conduction-band bottom.", "At a charge of −2, it has 1 B at 1.44 Å, and 2 O atoms have moved 0.7 to 0.9 Å away from it. At a charge of −1, with one unpaired electron and 91% of the atoms' spin on two O, it has 1 B at 1.45 Å, and one O atom has moved 0.8 Å away from it. At a charge of 0, it has 1 B at 1.40 Å and 1 O at 1.47 Å.", "At a charge of 0, DD-RSH-CAM leaves a force of 1.6 eV/Å, net of any in the perfect cell, on an atom, so that state might gain up to some tenths of an eV by relaxing.", "No run was made at a positive charge, since the search stops where PBEsol shows no level of the defect's own for more holes, so such a state isn't ruled out.", "The charge −1 is stable by only 0.01 eV, which is within this method's error, so it may not be stable at all. In our tests on nine oxides of Zn, Cd or main-group metals, DD-RSH-CAM's gap was always wider than the measured one, by 0.7 eV on average. So this gap may be too wide, and levels may lie nearer one edge or both than is given.", "The remaining notes are on the crystal's structure and ground state.", "The crystal's relaxation began in space group P1 with 20 atoms in the primitive cell, and ended within 0.03 Å of the higher symmetry of space group P-1.", "The crystal lies 10 meV per atom above another structure of this formula, one built by analogy with a form of GdBO₃, in space group C2/c."], "on_the_method": {"known_error": "This sort of defect wasn't checked systematically, but donors' levels deeper than 0.1 eV were 0.4 eV from measured ones on average, and anion vacancies' 0.2 eV."}}, "run_times": {"this_property": ["Our DFT code, r²SCAN DFPT permittivity and Born charges with their ground state (20 atoms, 48 k-points): 80 s on 16 vCPUs (Intel Xeon).", "Our DFT code, RPA@r²SCAN dielectric matrix at one q-point with its ground state (20 atoms, 4 k-points, 981 empty bands, 150 eV screening cutoff): 32 s on 16 vCPUs (Intel Xeon).", "Our DFT code, DD-RSH-CAM single point (20 atoms, 3×3×3 k-mesh): 52 s on 16 vCPUs (Intel Xeon).", "Our DFT code, DD-RSH-CAM's screened stand-in single point with band energies (20 atoms, 3×3×3 k-mesh, bands at 4 k-points): 62 s on 16 vCPUs (AMD EPYC).", "Our DFT code, r²SCAN single point (20 atoms, 48 k-points): 20 s on 4 vCPUs (Intel Xeon).", "Our DFT code, HSE06 single point with band energies (20 atoms, 3×3×3 k-mesh, bands at 4 k-points): 2.5 min on 16 vCPUs (Intel Xeon).", "Our DFT code, r²SCAN single point with band energies (20 atoms, 100 k-points, bands at 4 k-points): 6 s on 16 vCPUs (AMD EPYC).", "Our DFT code, r²SCAN DFPT Γ-point phonons, permittivity and Born charges with their ground state (20 atoms, 48 k-points): 15 min on 16 vCPUs (AMD EPYC).", "pydefect, finite-size charge corrections, 8 runs: 2 to 4 s each on 4 vCPUs, summing to 21 s.", "Its runs, timed or not, include those on the perfect crystal, and the semilocal search for the defect's structures."]}}